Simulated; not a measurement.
{"formula": "AlTaO4", "space_group": "I4_1md", "property": "point defect", "of": {"defect": "Ta vacancy"}, "method": {"name": "r²SCAN supercell at one k-point, searched from several starting structures in PBEsol, corrected for its size, and set against HSE06's band edges", "program": "VASP 6.6.1, with our DFT code for the band edges and the permittivity, our DFT code for the search for higher spins, and pydefect 0.10.1 for the correction"}, "notes": ["Charges from +3 to −5 were calculated, in a supercell of 96 atoms whose images lie 10.9 Å apart. There, at one mean-value k-point, away from Γ, VASP relaxed 60 defect structures with PBEsol, and then, with r²SCAN, the best at each charge that the defect held. A relaxation stops, often at its first step in the second functional, once it is predicted to gain under 4 meV more in the first or 8 meV in the second, and that gain is counted. One that runs out of steps may have up to 50 meV left. The size correction (after Kumagai and Oba) uses a static permittivity of 18 to 35 by axis.", "The remaining notes are on the crystal's structure and ground state.", "In a wide-gap oxide of Ti, V, Nb, Ta, Mo or W, the gap in r²SCAN is typically 0 to 15% below the measured edge of absorption, by our tests."], "caution": "Some of these results are doubtful; see the notes after them.", "values": {"host_band_gap_eV": 4.28, "stable_charges": null, "transition_levels": [{"charges": "+3/0", "above_valence_band_eV": null, "below_conduction_band_eV": null}, {"charges": "0/-1", "above_valence_band_eV": 1.28, "below_conduction_band_eV": 3.0}, {"charges": "-1/-2", "above_valence_band_eV": null, "below_conduction_band_eV": null}, {"charges": "-2/-3", "above_valence_band_eV": null, "below_conduction_band_eV": null}, {"charges": "-3/-4", "above_valence_band_eV": null, "below_conduction_band_eV": null}, {"charges": "-4/-5", "above_valence_band_eV": null, "below_conduction_band_eV": null}], "formation_energy_with_fermi_level_at_valence_band_top_eV": {"+3": 6.88, "+2": 7.94, "0": 7.84, "-1": 9.12, "-2": 10.67, "-3": null, "-4": null, "-5": null}, "formation_energy_with_fermi_level_in_mid_gap_eV": null, "growth_for_these_energies": {"favours_the_defect": "most", "chemical_potentials_from_elements_at_0_K_eV": {"Ta": -8.07}, "in_equilibrium_with": ["the phases into which the crystal would decompose, in its place", "O₂ gas at 1000 K and 1 bar", "solid Ta₂O₅ (structure by analogy)"]}, "opposite_growth": {"chemical_potentials_from_elements_at_0_K_eV": {"Ta": -0.23}, "in_equilibrium_with": ["the phases into which the crystal would decompose, in its place", "solid Al₂O₃ from the Materials Project", "solid Ta₂O₅ (structure by analogy)", "solid Al₂Ta₆O₁₁ from our own calculations"], "adds_to_formation_energy_eV": 7.83}, "unpaired_electrons": {"+3": 2, "0": 1, "-1": 0, "-2": 1, "-3": null, "-4": null, "-5": null}}, "structure": {"cell": {"a": 6.468, "c": 5.914}, "sites": [["Al", "4a", 0, 0, 0], ["Ta", "4a", 0, 0, 0.4895], ["O", "8b", 0, 0.1941, 0.7623], ["O", "8b", 0, 0.1997, 0.2486]], "relaxed_in": "r²SCAN", "starting_structure": "a calculated one from the Alexandria database"}, "ground_state": {"method": "r²SCAN", "program": "our DFT code", "energy_above_hull_meV_per_atom": 42, "magnetic_order": "none"}, "notes_on_the_results": {"notes": ["Aligned by the mean electrostatic potential, HSE06's valence-band top lies 0.77 eV below r²SCAN's, and its conduction-band bottom 0.31 eV above r²SCAN's, whose gap is 3.19 eV with the supercell's settings. These values leave out spin–orbit coupling, which narrows the ground state's gap by 0.03 eV. Unless it is said below, a deep level stays put while those edges move, so its depth changes by that edge's shift.", "At a charge of −5, its 6 nearest O (at first 1.92 to 2.04 Å away) move about 0.15 Å outwards. At a charge of −4, with one unpaired electron and 85% of the atoms' spin on two O, its 6 nearest O (at first 1.92 to 2.04 Å away) move about 0.15 Å outwards. At a charge of −3, with two unpaired electrons and 81% of the atoms' spin on two O, its 6 nearest O (at first 1.92 to 2.04 Å away) move about 0.15 Å outwards. At a charge of −2, with one unpaired electron and 84% of the atoms' spin on two O, one O atom nearby moves 1.5 Å, and then has 1 O at 1.38 Å. At a charge of −1, one O atom nearby moves 1.8 Å, into the empty site, and then has 2 O at 1.48 Å.", "At a charge of +1 it or the atoms near it can rearrange, but the best such structure that was found seems to miss being stable by 0.01 eV (which isn't settled) where it comes nearest: one O atom nearby moves 1.8 Å, into the empty site, and then has 2 O at 1.37 Å.", "These energies put the crystal 14 meV per atom above its competing phases of other formulas, which is within the functional's error, so it is taken as level with them, which narrows the chemical potentials' range or fixes them.", "Where a closed shell's last filled and first empty orbitals lay close in energy and were at least partly localised, our DFT code relaxed it in r²SCAN both without spin and as a triplet. For the charge of +3, where they lay 0.01 eV apart, the triplet was then relaxed in VASP too, and there it lies 0.83 eV lower than the closed shell, and so takes its place. For the charge of +1, where they lay 0.01 eV apart, the triplet puts a hole into the valence band, and so isn't counted as a state of the defect; its total energy is 0.36 eV lower than the closed shell's. With the true, wider gap the defect might hold such a triplet, so the spin at +1 is unsure in r²SCAN. No state with opposed spins and no net moment was sought.", "For the charge of +1 the higher spin is passed over only for how its spread carriers are counted. With the true, wider gap the defect might hold them otherwise than in r²SCAN, and that spin might then be the lower. So the energy at a charge of +1 turns on that, and isn't settled. That leaves the list of stable charges and the level (+3/0) unsettled.", "At a charge of −3 or above, the vacancy's holes can bond the anions around it in many ways. So further starting structures brought those anions together, or moved one towards the empty site. The most promising new structures, if any, were also relaxed in r²SCAN, and count where it finds them clearly lower. A still lower one isn't ruled out. At a charge of −5 the correction for the cell's size is 3.1 eV. It takes the charge as a point, and hasn't been tested here at so high a charge, so what rests on that state is less sure than usual.", "This method gives each carrier all of its band edge's move from r²SCAN to HSE06, or none of it, though a carrier may really take a part. Carriers that several atoms near the defect share are given none, which may leave the calculated state too low at a charge of +3, +1, 0 and −4. So the energy at a charge of +1 turns on that, and isn't settled.", "With the Fermi level at the conduction-band bottom, Al on Ta's site and a distant vacancy of Al together seem to cost less, so there this vacancy may turn into such a pair.", "These numbers aren't settled, and are only for information. With the Fermi level at the valence-band top, the formation energy came out at 7.53 eV at a charge of +1. Counted from the valence-band top, the runs put the level (+3/0) at 0.32 eV.", "O₂ is taken as no richer than at 1000 K and 1 bar, and all else is at 0 K. With the Fermi level near enough to the conduction-band bottom its energy is below zero, so it would form until it had pushed the Fermi level back.", "The size correction reaches 3.1 eV, so the energy at a charge of −4 and −5 is less sure. By this method, the last hole at a charge of +3 is bound hardly more deeply, if at all, than one that traps itself in the perfect crystal, which gains 0.43 eV with its self-interaction avoided. So it may belong or pass to the host, and that charge may not be stable. Its structure at a charge of +3 and 0 isn't described here, and may differ by bonds that are broken or made. Each charge's spin was chosen at a k-point that splits degenerate levels, and in PBEsol unless another came close there or a triplet was run as above, so a higher one may be the true one. Only the nearest neighbours are listed, so longer bonds may be left out. In such a compound of Ta, HSE06's gap may be too wide as well as too narrow, and the levels' depths err with it. The edges' error also passes into the formation energies of charged states, and of those with a shallow or localised carrier.", "Separate calculations, on this crystal or similar ones, suggest that, at a charge of −3, −4 or −5, the vacancy may have a lower structure than this search found, in which an atom of another element has left its own site for the empty one. So the values that this is estimated to change most aren't given, and others may be off by some tenths of an eV. The other values and notes are for the structures that were found, which may persist behind a barrier that wasn't calculated.", "The remaining notes are on the crystal's structure and ground state.", "The crystal lies 42 meV per atom above another structure of this formula, a measured one (COD 9004254) in space group Pbcn."], "on_the_method": {"known_error": "This sort of defect wasn't checked systematically, but donors' levels deeper than 0.1 eV were 0.4 eV from measured ones on average, and anion vacancies' 0.6 eV; formation energies were 0.5 eV off for Schottky and Frenkel pairs, nearly all in halides, and a like calculation of neutral oxygen vacancies was 0.8 eV off."}}, "run_times": {"this_property": ["Our DFT code, r²SCAN single point (12 atoms, 72 k-points): 15 s on 4 vCPUs (Intel Xeon).", "Our DFT code, HSE06 single point (12 atoms, 45 k-points): 11 s on 16 vCPUs (AMD EPYC).", "Our DFT code, r²SCAN single point with band energies (12 atoms, 192 k-points, bands at 4 k-points): 7 s on 4 vCPUs (Intel Xeon).", "Our DFT code, r²SCAN DFPT Γ-point phonons, permittivity and Born charges with their ground state (12 atoms, 72 k-points, further k-points of its own for the field's response): 22 s on 16 vCPUs (AMD EPYC).", "pydefect, finite-size charge corrections, 74 runs: 2 to 5 s each on 4 vCPUs, summing to 3.6 min.", "Our DFT code, r²SCAN relaxation of a supercell's atoms, to compare its spins, 4 runs (95 atoms, 1 k-point, 4 steps): from 2.0 min to 4.0 min (spin-polarised) on 4 vCPUs (Intel Xeon), summing to 12 min.", "Its runs, timed or not, include those on the perfect crystal, and any on an element, but not those behind its hull of competing phases."]}}